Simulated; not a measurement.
{"material": "amorphous Ba₀.₈Ge₀.₂O₁.₂ on GaSb", "family": "amorphous insulators on silicon, germanium and other cubic channels", "design": {"channel": "GaSb", "host": "Ba", "guest": "Ge", "share": 0.2, "nitrogen": 0}, "what": "one periodic stack of amorphous Ba₀.₈Ge₀.₂O₁.₂ and GaSb(001), with two interfaces", "formula": "Ba52Ga48Ge13O90Sb40", "method": "A stack is periodic, with two abrupt interfaces on GaSb(001), and has no native oxide, interlayer, hydrogen or fixed charge. Both of the channel's faces end in Ga. The insulator has just enough extra anions to take the electrons of the faces' cut bonds. The insulator was melted and quenched between the faces by the learned potential PET-MAD, with every mass set to 25 u, under restraints that keep the channel whole, its back bonds free of anions, the anions apart and the film unpolarised. Then r²SCAN relaxed it for up to about eight steps at one k-point, with the channel's inner planes held, and lined up the two sides by the potentials at their atoms. The insulator's edges are medians over 6 cells of the glass alone, which PET-MAD quenched and r²SCAN relaxed. They are from PBE0 with 1/ε∞ of exact exchange, in one snapshot of PET-MAD's zero-point and 300 K vibrations. The channel's edges are HSE06's at r²SCAN's lattice, with the valence edge raised as spin–orbit coupling raises r²SCAN's. The code is our DFT code, but for the channel's lattice and spin–orbit shift and the glass's ε∞, which are VASP's.", "check_against_measurements": {"summary": "This method failed its check, against internal photoemission from one group on 12 channels and photoemission from seven groups on silicon. Between channels, a change in the insulator's conduction edge over the channel's valence edge was 0.68 eV off (root mean square), where 0.5 was allowed and predicting no change gives 0.70. A change of insulator was 0.69 eV off for electrons, against 0.64, and 0.87 for holes, against 0.92. Without silica, both were about twice as far off as predicting no change. Against internal photoemission, the conduction edges of insulators other than silica lay 0.5 eV too low on silicon, on average, and 0.5 eV too high on germanium. Barriers for holes were 0.7 eV too high on average, and Al₂O₃'s and HfO₂'s on silicon 0.9 to 2.3 eV too high. Nine of the alloy channels weren't compared, SiGe among them. The channel's gap, which the barrier for electrons subtracts, is unchecked, as are the density, the permittivity and the bonds.", "properties": {}}, "caveats": ["The potential feels no long-range field, and it sets where the ions near the interface end up, and so the interface's dipole. Melting eight pairs again in r²SCAN moved their mean barriers by up to 0.7 eV, and the standard errors leave that out.", "A stack has a gap if r²SCAN gives it over 0.3 eV at its one k-point. The others are averaged in, and the mean is unsound if they are the majority.", "By our own rule, a cell is partly crystallised if its cations' strongest Bragg peak is over half a perfect crystal's. Glassy ones have 0.15 to 0.4 of it, and some lie between.", "The hybrid's gaps of these glasses can miss those of real films by about 2 eV either way. Silica's is 9.9 eV against a measured 8.9 (Afanas'ev and Stesmans, 2000)."], "this_stack": {"electron_barrier_ev": 1.331, "hole_barrier_ev": 2.824, "r2scan_gap_at_one_k_point_ev": 1.041}, "mean_of_all_stacks": {"electron_barrier_ev": 1.635, "hole_barrier_ev": 2.52, "percent_with_a_gap": 90.0}, "partly_crystallised": false, "strongest_bragg_peak_of_the_cations": 0.186, "mean_atom_of_the_channel_faces": {"bonds_to_insulator_anions": 2.0, "bonds_to_insulator_cations": 0.0, "bonds_along_the_face": 0.0, "share_with_under_four_bonds": 0.0}, "largest_force_left_ev_angstrom": 0.292, "quench_ps": 13.8, "structure_from_learned_potential": {"lattice_angstrom": [[12.272, 0.0, 0.0], [0.0, 12.272, 0.0], [0.0, 0.0, 39.662]], "sites_fractional": [["Ga", 0.9721, 0.9852, 0.388], ["Ga", 0.2877, 0.2692, 0.3921], ["Ga", 0.0319, 0.5367, 0.388], ["Ga", 0.2442, 0.7191, 0.3886], ["Ga", 0.5335, 0.0277, 0.3908], ["Ga", 0.7363, 0.2273, 0.3945], ["Ga", 0.4803, 0.479, 0.3861], ["Ga", 0.7787, 0.7747, 0.3907], ["Sb", 0.1306, 0.3735, 0.3529], ["Sb", 0.3838, 0.1273, 0.3499], ["Sb", 0.1269, 0.873, 0.351], ["Sb", 0.3765, 0.6202, 0.3464], ["Sb", 0.6309, 0.3702, 0.351], ["Sb", 0.8711, 0.1284, 0.3496], ["Sb", 0.6299, 0.8765, 0.3513], ["Sb", 0.8793, 0.6307, 0.3496], ["Ga", 0.0024, 0.2527, 0.3115], ["Ga", 0.252, 0.0013, 0.3115], ["Ga", 0.003, 0.7527, 0.3098], ["Ga", 0.2473, 0.4972, 0.3098], ["Ga", 0.503, 0.2518, 0.31], ["Ga", 0.7498, 0.0004, 0.3102], ["Ga", 0.5028, 0.7533, 0.3106], ["Ga", 0.7515, 0.5005, 0.3111], ["Sb", 0.125, 0.125, 0.2707], ["Sb", 0.375, 0.375, 0.2707], ["Sb", 0.125, 0.625, 0.2707], ["Sb", 0.375, 0.875, 0.2707], ["Sb", 0.625, 0.125, 0.2707], ["Sb", 0.875, 0.375, 0.2707], ["Sb", 0.625, 0.625, 0.2707], ["Sb", 0.875, 0.875, 0.2707], ["Ga", 0.0, 0.0, 0.2321], ["Ga", 0.25, 0.25, 0.2321], ["Ga", 0.0, 0.5, 0.2321], ["Ga", 0.25, 0.75, 0.2321], ["Ga", 0.5, 0.0, 0.2321], ["Ga", 0.75, 0.25, 0.2321], ["Ga", 0.5, 0.5, 0.2321], ["Ga", 0.75, 0.75, 0.2321], ["Sb", 0.125, 0.375, 0.1934], ["Sb", 0.375, 0.125, 0.1934], ["Sb", 0.125, 0.875, 0.1934], ["Sb", 0.375, 0.625, 0.1934], ["Sb", 0.625, 0.375, 0.1934], ["Sb", 0.875, 0.125, 0.1934], ["Sb", 0.625, 0.875, 0.1934], ["Sb", 0.875, 0.625, 0.1934], ["Ga", 0.0, 0.25, 0.1547], ["Ga", 0.25, 0.0, 0.1547], ["Ga", 0.0, 0.75, 0.1547], ["Ga", 0.25, 0.5, 0.1547], ["Ga", 0.5, 0.25, 0.1547], ["Ga", 0.75, 0.0, 0.1547], ["Ga", 0.5, 0.75, 0.1547], ["Ga", 0.75, 0.5, 0.1547], ["Sb", 0.125, 0.125, 0.116], ["Sb", 0.375, 0.375, 0.116], ["Sb", 0.125, 0.625, 0.116], ["Sb", 0.375, 0.875, 0.116], ["Sb", 0.625, 0.125, 0.116], ["Sb", 0.875, 0.375, 0.116], ["Sb", 0.625, 0.625, 0.116], ["Sb", 0.875, 0.875, 0.116], ["Ga", 0.9989, 0.0028, 0.0769], ["Ga", 0.2507, 0.2491, 0.0774], ["Ga", 0.999, 0.501, 0.0762], ["Ga", 0.2477, 0.7527, 0.0766], ["Ga", 0.4982, 0.0026, 0.0765], ["Ga", 0.7493, 0.2525, 0.0761], ["Ga", 0.5005, 0.5008, 0.0773], ["Ga", 0.7494, 0.7516, 0.0787], ["Sb", 0.1283, 0.3743, 0.0381], ["Sb", 0.3721, 0.1287, 0.0368], ["Sb", 0.1247, 0.8831, 0.037], ["Sb", 0.3797, 0.6314, 0.0396], ["Sb", 0.6243, 0.3797, 0.0368], ["Sb", 0.8855, 0.1373, 0.0373], ["Sb", 0.6315, 0.8785, 0.0407], ["Sb", 0.8816, 0.6427, 0.0382], ["Ga", 0.0307, 0.2358, 0.9939], ["Ga", 0.2241, 0.0267, 0.9967], ["Ga", 0.9813, 0.7986, 0.9943], ["Ga", 0.2739, 0.4887, 0.0022], ["Ga", 0.4704, 0.2796, 0.9987], ["Ga", 0.774, 0.9915, 0.0039], ["Ga", 0.5234, 0.7404, 0.0017], ["Ga", 0.7269, 0.5425, 0.0039], ["O", 0.8565, 0.1533, 0.7683], ["O", 0.6028, 0.089, 0.502], ["Ba", 0.4092, 0.6079, 0.6318], ["O", 0.4863, 0.8008, 0.9615], ["O", 0.7023, 0.3999, 0.9074], ["Ba", 0.0013, 0.0485, 0.9229], ["Ba", 0.2589, 0.9885, 0.4298], ["Ba", 0.8285, 0.5602, 0.8044], ["Ge", 0.3198, 0.3729, 0.7451], ["O", 0.2316, 0.0743, 0.8228], ["Ge", 0.2962, 0.5332, 0.8776], ["Ba", 0.282, 0.239, 0.9341], ["Ba", 0.3923, 0.9453, 0.5876], ["Ba", 0.4795, 0.2042, 0.4578], ["Ba", 0.5002, 0.9174, 0.681], ["O", 0.8967, 0.5144, 0.4943], ["O", 0.6568, 0.5336, 0.8341], ["Ba", 0.2962, 0.081, 0.7526], ["O", 0.61, 0.9546, 0.5619], ["O", 0.7535, 0.3571, 0.6773], ["Ba", 0.9847, 0.7586, 0.7346], ["O", 0.65, 0.4866, 0.4953], ["Ba", 0.678, 0.6693, 0.7179], ["O", 0.287, 0.9691, 0.9601], ["Ge", 0.5644, 0.9615, 0.5185], ["O", 0.7223, 0.4243, 0.7669], ["Ba", 0.7884, 0.7095, 0.492], ["Ba", 0.8115, 0.9682, 0.6653], ["O", 0.6873, 0.8161, 0.6769], ["O", 0.7879, 0.4932, 0.9635], ["Ba", 0.7699, 0.0047, 0.4575], ["O", 0.0266, 0.74, 0.9543], ["O", 0.6127, 0.5572, 0.6095], ["O", 0.3104, 0.1157, 0.6942], ["Ba", 0.5258, 0.5096, 0.7845], ["O", 0.9794, 0.2929, 0.9545], ["Ba", 0.8788, 0.4037, 0.7236], ["Ba", 0.4603, 0.2298, 0.6695], ["Ba", 0.2901, 0.6852, 0.7234], ["O", 0.4104, 0.7516, 0.5905], ["O", 0.3633, 0.5192, 0.8379], ["Ba", 0.3087, 0.5183, 0.4505], ["O", 0.7971, 0.279, 0.4331], ["Ba", 0.7755, 0.6875, 0.6281], ["Ge", 0.7629, 0.9977, 0.8806], ["O", 0.4487, 0.6168, 0.499], ["Ba", 0.6158, 0.1566, 0.5907], ["Ba", 0.0105, 0.5205, 0.967], ["Ba", 0.8748, 0.3829, 0.6159], ["O", 0.6922, 0.036, 0.9687], ["Ba", 0.0028, 0.7397, 0.892], ["O", 0.96, 0.512, 0.429], ["Ba", 0.044, 0.3808, 0.8845], ["O", 0.9051, 0.5427, 0.9043], ["Ba", 0.5631, 0.7042, 0.5525], ["O", 0.7282, 0.7162, 0.4298], ["O", 0.0276, 0.0334, 0.4278], ["O", 0.8097, 0.1257, 0.8962], ["O", 0.4266, 0.924, 0.5222], ["O", 0.4705, 0.9819, 0.4296], ["O", 0.5077, 0.485, 0.5527], ["O", 0.8926, 0.1833, 0.6965], ["Ba", 0.8132, 0.3402, 0.5168], ["O", 0.2546, 0.2035, 0.4319], ["O", 0.297, 0.365, 0.7019], ["O", 0.8722, 0.8835, 0.406], ["O", 0.5224, 0.722, 0.7622], ["O", 0.8888, 0.6009, 0.693], ["O", 0.8979, 0.864, 0.6198], ["O", 0.9029, 0.9647, 0.7269], ["Ba", 0.7136, 0.328, 0.8472], ["Ba", 0.5114, 0.7632, 0.4423], ["O", 0.3337, 0.8661, 0.7617], ["Ba", 0.0448, 0.8022, 0.4453], ["Ge", 0.4656, 0.8415, 0.7791], ["O", 0.7398, 0.0008, 0.8371], ["O", 0.617, 0.6291, 0.9877], ["Ba", 0.3616, 0.2888, 0.8314], ["O", 0.2665, 0.3967, 0.8899], ["Ba", 0.0229, 0.2426, 0.4392], ["O", 0.8741, 0.8963, 0.9833], ["O", 0.2214, 0.3094, 0.7728], ["O", 0.4301, 0.3834, 0.4904], ["O", 0.7048, 0.3638, 0.5749], ["Ge", 0.7589, 0.2164, 0.6754], ["O", 0.0247, 0.4276, 0.6714], ["Ba", 0.1468, 0.2396, 0.6861], ["O", 0.7938, 0.7091, 0.5604], ["Ge", 0.7705, 0.5208, 0.9187], ["O", 0.9946, 0.3941, 0.8247], ["O", 0.3853, 0.3764, 0.4052], ["O", 0.0689, 0.1329, 0.7393], ["O", 0.5213, 0.5541, 0.4232], ["O", 0.8077, 0.7249, 0.7651], ["Ba", 0.5445, 0.6724, 0.8619], ["O", 0.1387, 0.6244, 0.4054], ["O", 0.3011, 0.7619, 0.4287], ["O", 0.1564, 0.938, 0.8785], ["O", 0.5528, 0.2334, 0.8264], ["Ba", 0.0873, 0.8033, 0.6205], ["O", 0.9751, 0.4033, 0.5613], ["O", 0.8938, 0.8901, 0.4971], ["O", 0.1095, 0.6607, 0.6821], ["O", 0.3471, 0.1017, 0.8844], ["Ba", 0.98, 0.6089, 0.5532], ["O", 0.6325, 0.955, 0.8967], ["Ba", 0.7137, 0.8157, 0.9432], ["O", 0.5443, 0.9623, 0.7738], ["O", 0.9751, 0.6007, 0.6246], ["O", 0.3698, 0.386, 0.9841], ["Ba", 0.7262, 0.4932, 0.4328], ["O", 0.9917, 0.2056, 0.5026], ["O", 0.1102, 0.7068, 0.7822], ["Ba", 0.4917, 0.0153, 0.946], ["Ba", 0.0524, 0.9993, 0.5173], ["Ba", 0.2798, 0.7545, 0.9469], ["Ba", 0.6375, 0.2275, 0.7618], ["Ge", 0.9299, 0.1032, 0.7337], ["Ba", 0.2673, 0.775, 0.5175], ["Ba", 0.5154, 0.4935, 0.9436], ["Ge", 0.018, 0.5245, 0.4704], ["Ge", 0.5861, 0.4337, 0.5879], ["Ba", 0.2232, 0.8322, 0.8191], ["O", 0.496, 0.0573, 0.6312], ["O", 0.4435, 0.3083, 0.7573], ["Ba", 0.8198, 0.9042, 0.561], ["Ge", 0.2168, 0.0654, 0.8676], ["O", 0.7801, 0.1701, 0.6342], ["O", 0.1256, 0.1704, 0.882], ["O", 0.2113, 0.5628, 0.9682], ["O", 0.6316, 0.1288, 0.4095], ["O", 0.3874, 0.6034, 0.9045], ["Ba", 0.5213, 0.0275, 0.8425], ["O", 0.6576, 0.1478, 0.6979], ["O", 0.4144, 0.7346, 0.6782], ["Ge", 0.5115, 0.4872, 0.5065], ["O", 0.86, 0.8993, 0.8952], ["O", 0.1759, 0.9096, 0.4816], ["Ge", 0.0077, 0.5702, 0.6677], ["O", 0.6351, 0.8562, 0.4967], ["O", 0.0769, 0.6438, 0.4875], ["O", 0.4426, 0.8269, 0.8235], ["O", 0.5109, 0.2376, 0.9563], ["Ba", 0.05, 0.2072, 0.8029], ["Ba", 0.1636, 0.5232, 0.8029], ["Ba", 0.1231, 0.3187, 0.5294], ["O", 0.3243, 0.5104, 0.7582], ["Ba", 0.7562, 0.9239, 0.7785], ["O", 0.1704, 0.6044, 0.8724], ["O", 0.6822, 0.6302, 0.9124], ["O", 0.5088, 0.3418, 0.6118], ["Ba", 0.7425, 0.2341, 0.95], ["O", 0.1158, 0.4212, 0.4744], ["O", 0.1275, 0.839, 0.5625], ["O", 0.1303, 0.1325, 0.9783]]}, "structure_after_r2scan": {"lattice_angstrom": [[12.272, 0.0, 0.0], [0.0, 12.272, 0.0], [0.0, 0.0, 39.662]], "sites_fractional": [["Ga", 0.9739, 0.976, 0.3868], ["Ga", 0.2816, 0.2603, 0.3905], ["Ga", 0.0279, 0.5334, 0.3873], ["Ga", 0.2397, 0.7167, 0.3863], ["Ga", 0.5296, 0.0196, 0.3884], ["Ga", 0.7333, 0.2198, 0.392], ["Ga", 0.4768, 0.47, 0.3843], ["Ga", 0.7735, 0.7713, 0.3888], ["Sb", 0.1259, 0.3695, 0.353], ["Sb", 0.3814, 0.1223, 0.3487], ["Sb", 0.1255, 0.8685, 0.3496], ["Sb", 0.3755, 0.6157, 0.3456], ["Sb", 0.629, 0.3645, 0.3494], ["Sb", 0.8719, 0.1218, 0.3491], ["Sb", 0.6283, 0.873, 0.3491], ["Sb", 0.8771, 0.6275, 0.3488], ["Ga", 0.9997, 0.2502, 0.3113], ["Ga", 0.2495, 0.9982, 0.3108], ["Ga", 0.001, 0.7506, 0.3093], ["Ga", 0.2437, 0.4939, 0.3099], ["Ga", 0.5002, 0.2485, 0.3093], ["Ga", 0.7487, 0.9985, 0.3096], ["Ga", 0.5, 0.7498, 0.3099], ["Ga", 0.7492, 0.4979, 0.3108], ["Sb", 0.125, 0.125, 0.2707], ["Sb", 0.375, 0.375, 0.2707], ["Sb", 0.125, 0.625, 0.2707], ["Sb", 0.375, 0.875, 0.2707], ["Sb", 0.625, 0.125, 0.2707], ["Sb", 0.875, 0.375, 0.2707], ["Sb", 0.625, 0.625, 0.2707], ["Sb", 0.875, 0.875, 0.2707], ["Ga", 0.0, 0.0, 0.2321], ["Ga", 0.25, 0.25, 0.2321], ["Ga", 0.0, 0.5, 0.2321], ["Ga", 0.25, 0.75, 0.2321], ["Ga", 0.5, 0.0, 0.2321], ["Ga", 0.75, 0.25, 0.2321], ["Ga", 0.5, 0.5, 0.2321], ["Ga", 0.75, 0.75, 0.2321], ["Sb", 0.125, 0.375, 0.1934], ["Sb", 0.375, 0.125, 0.1934], ["Sb", 0.125, 0.875, 0.1934], ["Sb", 0.375, 0.625, 0.1934], ["Sb", 0.625, 0.375, 0.1934], ["Sb", 0.875, 0.125, 0.1934], ["Sb", 0.625, 0.875, 0.1934], ["Sb", 0.875, 0.625, 0.1934], ["Ga", 0.0, 0.25, 0.1547], ["Ga", 0.25, 0.0, 0.1547], ["Ga", 0.0, 0.75, 0.1547], ["Ga", 0.25, 0.5, 0.1547], ["Ga", 0.5, 0.25, 0.1547], ["Ga", 0.75, 0.0, 0.1547], ["Ga", 0.5, 0.75, 0.1547], ["Ga", 0.75, 0.5, 0.1547], ["Sb", 0.125, 0.125, 0.116], ["Sb", 0.375, 0.375, 0.116], ["Sb", 0.125, 0.625, 0.116], ["Sb", 0.375, 0.875, 0.116], ["Sb", 0.625, 0.125, 0.116], ["Sb", 0.875, 0.375, 0.116], ["Sb", 0.625, 0.625, 0.116], ["Sb", 0.875, 0.875, 0.116], ["Ga", 0.9997, 0.0022, 0.077], ["Ga", 0.2502, 0.2487, 0.0776], ["Ga", 0.9994, 0.5006, 0.0761], ["Ga", 0.248, 0.7521, 0.0766], ["Ga", 0.4972, 0.0034, 0.0766], ["Ga", 0.7505, 0.2506, 0.076], ["Ga", 0.501, 0.4993, 0.0778], ["Ga", 0.7486, 0.7519, 0.0783], ["Sb", 0.1253, 0.3695, 0.0372], ["Sb", 0.3697, 0.1283, 0.0365], ["Sb", 0.1245, 0.8819, 0.0366], ["Sb", 0.377, 0.6251, 0.0395], ["Sb", 0.6212, 0.375, 0.0367], ["Sb", 0.8858, 0.1339, 0.0365], ["Sb", 0.6292, 0.879, 0.0396], ["Sb", 0.8799, 0.6392, 0.0375], ["Ga", 0.0285, 0.231, 0.9921], ["Ga", 0.2229, 0.0257, 0.9959], ["Ga", 0.9805, 0.7934, 0.9947], ["Ga", 0.2713, 0.481, 0.0014], ["Ga", 0.4683, 0.2763, 0.9972], ["Ga", 0.7772, 0.987, 0.0024], ["Ga", 0.521, 0.7345, 0.0023], ["Ga", 0.725, 0.534, 0.004], ["O", 0.8259, 0.1587, 0.7691], ["O", 0.5839, 0.0714, 0.4998], ["Ba", 0.3766, 0.6025, 0.6292], ["O", 0.4799, 0.7758, 0.9596], ["O", 0.7277, 0.3864, 0.9015], ["Ba", 0.9797, 0.0504, 0.9228], ["Ba", 0.2562, 0.9768, 0.435], ["Ba", 0.7942, 0.561, 0.8076], ["Ge", 0.2961, 0.3798, 0.7446], ["O", 0.201, 0.0667, 0.8193], ["Ge", 0.2749, 0.5313, 0.8758], ["Ba", 0.2789, 0.2334, 0.9337], ["Ba", 0.3801, 0.9275, 0.5888], ["Ba", 0.4746, 0.1953, 0.4539], ["Ba", 0.4671, 0.9092, 0.6838], ["O", 0.8879, 0.5076, 0.4935], ["O", 0.6218, 0.5716, 0.8333], ["Ba", 0.2747, 0.0817, 0.753], ["O", 0.5826, 0.9439, 0.5615], ["O", 0.7335, 0.3621, 0.6773], ["Ba", 0.9559, 0.7638, 0.7351], ["O", 0.6418, 0.4793, 0.493], ["Ba", 0.6603, 0.6571, 0.7196], ["O", 0.2901, 0.9683, 0.9598], ["Ge", 0.5376, 0.9494, 0.5181], ["O", 0.6885, 0.4426, 0.7646], ["Ba", 0.7618, 0.6886, 0.492], ["Ba", 0.7683, 0.9654, 0.6653], ["O", 0.6521, 0.8042, 0.6762], ["O", 0.7777, 0.4761, 0.9631], ["Ba", 0.7283, 0.9657, 0.4538], ["O", 0.0306, 0.7367, 0.9546], ["O", 0.5783, 0.5486, 0.6081], ["O", 0.2813, 0.1155, 0.6936], ["Ba", 0.4893, 0.5337, 0.7878], ["O", 0.9756, 0.2845, 0.9522], ["Ba", 0.8532, 0.4057, 0.7257], ["Ba", 0.4342, 0.2224, 0.6674], ["Ba", 0.2555, 0.6909, 0.7209], ["O", 0.3741, 0.7304, 0.5828], ["O", 0.3298, 0.5085, 0.8349], ["Ba", 0.2953, 0.4988, 0.4487], ["O", 0.7936, 0.2813, 0.4291], ["Ba", 0.7436, 0.6808, 0.628], ["Ge", 0.7404, 0.9854, 0.8803], ["O", 0.4356, 0.6008, 0.4958], ["Ba", 0.5967, 0.1483, 0.5909], ["Ba", 0.0095, 0.5194, 0.9672], ["Ba", 0.8591, 0.3749, 0.6171], ["O", 0.702, 0.0303, 0.9655], ["Ba", 0.9966, 0.7407, 0.8923], ["O", 0.9538, 0.5263, 0.4289], ["Ba", 0.0256, 0.3794, 0.8852], ["O", 0.9005, 0.5521, 0.9075], ["Ba", 0.5406, 0.6863, 0.5504], ["O", 0.7179, 0.7266, 0.4292], ["O", 0.0371, 0.0172, 0.426], ["O", 0.78, 0.1191, 0.8935], ["O", 0.3977, 0.9224, 0.5217], ["O", 0.4764, 0.9687, 0.428], ["O", 0.495, 0.468, 0.5492], ["O", 0.864, 0.1857, 0.6978], ["Ba", 0.8019, 0.3358, 0.5182], ["O", 0.2518, 0.1953, 0.4305], ["O", 0.2992, 0.3665, 0.7007], ["O", 0.8697, 0.8783, 0.4033], ["O", 0.4971, 0.7396, 0.7544], ["O", 0.8603, 0.6018, 0.6941], ["O", 0.8619, 0.8613, 0.6205], ["O", 0.8615, 0.9665, 0.727], ["Ba", 0.7234, 0.2771, 0.849], ["Ba", 0.4961, 0.7458, 0.4411], ["O", 0.3025, 0.868, 0.7595], ["Ba", 0.0303, 0.7852, 0.4446], ["Ge", 0.4358, 0.8478, 0.7761], ["O", 0.714, 0.9909, 0.8368], ["O", 0.6229, 0.6307, 0.9882], ["Ba", 0.3503, 0.2886, 0.8328], ["O", 0.2515, 0.3961, 0.8907], ["Ba", 0.012, 0.2223, 0.4397], ["O", 0.8755, 0.8907, 0.9813], ["O", 0.1778, 0.3147, 0.7624], ["O", 0.4255, 0.3692, 0.4861], ["O", 0.6884, 0.3572, 0.576], ["Ge", 0.7326, 0.221, 0.6767], ["O", 0.0027, 0.4312, 0.6742], ["Ba", 0.1232, 0.2522, 0.6937], ["O", 0.7674, 0.698, 0.5598], ["Ge", 0.7672, 0.5115, 0.9189], ["O", 0.9608, 0.3874, 0.8251], ["O", 0.3802, 0.3679, 0.4024], ["O", 0.037, 0.1219, 0.7402], ["O", 0.5198, 0.5418, 0.4217], ["O", 0.7836, 0.7273, 0.7659], ["Ba", 0.535, 0.7045, 0.8677], ["O", 0.1393, 0.6174, 0.4031], ["O", 0.2926, 0.7635, 0.4263], ["O", 0.1346, 0.9379, 0.8773], ["O", 0.5411, 0.2224, 0.8278], ["Ba", 0.0534, 0.7997, 0.623], ["O", 0.958, 0.3937, 0.5617], ["O", 0.8691, 0.8691, 0.495], ["O", 0.077, 0.6673, 0.6817], ["O", 0.3187, 0.1084, 0.879], ["Ba", 0.9634, 0.6102, 0.5537], ["O", 0.6133, 0.9341, 0.8966], ["Ba", 0.7152, 0.8013, 0.9444], ["O", 0.5055, 0.9743, 0.7726], ["O", 0.9455, 0.5969, 0.6256], ["O", 0.3694, 0.3821, 0.9816], ["Ba", 0.7243, 0.4852, 0.43], ["O", 0.9796, 0.1907, 0.504], ["O", 0.0894, 0.706, 0.7802], ["Ba", 0.4961, 0.003, 0.951], ["Ba", 0.0253, 0.9784, 0.5164], ["Ba", 0.2649, 0.7549, 0.9491], ["Ba", 0.6066, 0.2442, 0.7626], ["Ge", 0.8968, 0.1029, 0.7346], ["Ba", 0.2444, 0.7531, 0.5202], ["Ba", 0.4917, 0.525, 0.9456], ["Ge", 0.0103, 0.5143, 0.4704], ["Ge", 0.5648, 0.4227, 0.5867], ["Ba", 0.1999, 0.8292, 0.8177], ["O", 0.4806, 0.0437, 0.632], ["O", 0.4075, 0.3166, 0.7656], ["Ba", 0.7918, 0.892, 0.5593], ["Ge", 0.1883, 0.0659, 0.8642], ["O", 0.752, 0.1702, 0.6358], ["O", 0.093, 0.1687, 0.8765], ["O", 0.213, 0.5559, 0.9666], ["O", 0.6285, 0.1218, 0.4068], ["O", 0.3655, 0.6121, 0.8998], ["Ba", 0.4954, 0.0228, 0.8428], ["O", 0.6273, 0.1596, 0.6993], ["O", 0.3601, 0.7482, 0.6699], ["Ge", 0.5026, 0.4737, 0.5033], ["O", 0.8439, 0.8941, 0.8942], ["O", 0.1557, 0.8891, 0.4834], ["Ge", 0.9783, 0.5716, 0.6689], ["O", 0.6052, 0.8379, 0.4978], ["O", 0.0815, 0.6252, 0.4881], ["O", 0.4207, 0.8205, 0.82], ["O", 0.5065, 0.2216, 0.9558], ["Ba", 0.0264, 0.206, 0.802], ["Ba", 0.1325, 0.5201, 0.8014], ["Ba", 0.1062, 0.3101, 0.5297], ["O", 0.2923, 0.5182, 0.7562], ["Ba", 0.7182, 0.9226, 0.7767], ["O", 0.1462, 0.5965, 0.87], ["O", 0.6705, 0.6145, 0.9135], ["O", 0.4844, 0.3276, 0.6084], ["Ba", 0.7313, 0.2366, 0.9514], ["O", 0.0987, 0.4024, 0.4716], ["O", 0.0804, 0.7993, 0.5624], ["O", 0.1278, 0.1278, 0.976]]}, "definitions": "The barrier for holes is the channel's valence edge less the insulator's, and that for electrons is the insulator's conduction edge less the channel's. By our own rule, the glass's valence edge passes over one filled level for every 20 anions, which in oxides usually puts it 0.2 to 0.7 eV under the highest, and with nitrogen can put it further. Its conduction edge passes over up to as many empty levels that are spread over fewer than ten atoms.", "run_times": ["r²SCAN and HSE06 on the channel's crystal in our DFT code (8 atoms): 64 s on 16 vCPUs (AMD EPYC).", "melt, quench and vibrations of the glass with PET-MAD, 6 runs (99 atoms): 1,692 to 2,263 s each on 4 vCPUs (AMD EPYC).", "r²SCAN relaxation of the glass in our DFT code, 6 runs (99 atoms): 200 to 810 s each on 16 vCPUs (AMD EPYC, Intel Xeon).", "levels of the glass in our DFT code, once with HSE06 and twice with dielectric-dependent PBE0, 6 runs (99 atoms): 395 to 1,035 s each on 16 vCPUs (AMD EPYC, Intel Xeon).", "melt and quench of the insulator on the channel with PET-MAD, 10 runs (243 atoms): 666 to 3,093 s each on 16 vCPUs (AMD EPYC, Intel Xeon).", "r²SCAN relaxation of the stack in our DFT code, 10 runs (243 atoms): 465 to 885 s each on 16 vCPUs (AMD EPYC, Intel Xeon)."]}